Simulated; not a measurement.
{"material": "V₃B₂ on AlGaN₂(10-10)", "family": "contacts to nitride semiconductors", "design": {"semiconductor": "AlGaN2", "face": "(10-10)", "contact": "V3B2"}, "name": "V₃B₂ on AlGaN₂(10-10)", "semiconductor": "AlGaN2", "semiconductor_face": "(10-10)", "contact": "V3B2", "contact_structure": "relaxed from COD 1510850", "contact_space_group": "P4/mbm", "spin": "none, so any magnetic order is left out", "terminating_element": null, "segregated_element": null, "method": "Periodic cells of alternating semiconductor and contact, each with two interfaces and its own orientation of the contact, which takes the strain. The learned potential PET-MAD chose each cell's endings and arrangement. Our DFT code then relaxed all but the semiconductor's middle in r²SCAN (PAW, 480 eV). A barrier joins r²SCAN's Fermi level to the bulk's HSE06 band edges through the electrostatic potential in that middle, with spin–orbit coupling in the valence edge. It is the named face's, and the interface energy is the mean of that face's and the opposite one's. The interface energy is against the bulk semiconductor and the strained contact, whose strain energy is the learned potential's, at the chemical potentials given, which are in the middle of any range that is left free, and against the pure element for any added atoms. That with no reservoir has each cell at the potentials that favour it least, of those that the two crystals allow with the difference between the two mixed elements held as given. A relaxation has settled once its forces are under 0.12 eV/Å and the next step promises under 0.03 eV, or once they are under 0.35 eV/Å and two steps have gained under 0.03 eV.", "check_against_measurements": {"summary": "This method failed its comparison with measurements on such contacts. Against published electron barriers of 13 contacts on GaN and AlN, it was 1.16 eV off (root mean square), though studies of n-type and p-type layers differ by more than that among themselves. Within one study, the difference between two contacts was 1.00 eV off, which is worse than the 0.42 eV of predicting none. AlGaN₂, BN, most compounds and interface energies are unchecked. That comparison came before the search was made to favour stoichiometric faces, and a rerun of most of its cases was still worse than predicting none. The calculated gaps of GaN and AlN are 3.15 and 5.61 eV, against a measured 3.43 (Liu et al., MRS Proceedings) and 6.02 (Physical Review B 82, 075208, 2010). So these values are this method's, and aren't known to be a real contact's.", "properties": {}}, "notes": ["this face is nonpolar, but the ordered crystal's two sides differ, so the barrier is one side's, and is rough, as the potential's slope in the semiconductor's middle is followed in a straight line to the face", "every interface is clean and at 0 K; the search lets the outer 3 to 4 Å of each crystal mix, which for a reactive metal can take up most or all of the contact, as that may be only 11 Å thick", "the search is short and can miss the lowest arrangement, and the barriers have no image lowering or band bending", "the k-mesh is shifted to leave out the zone's centre, so states at a band's very edge aren't sampled; a negative barrier means that the Fermi level lies in the band, and its size is rough", "VASP supplied the band edges' small steps from the k-mesh to the true extrema, and the spin–orbit shift", "the two mixed elements' chemical potentials differ as the energies of formation of AlN and GaN do, or as nearly as the contact allows", "in choosing the cells, any more or less N than a stoichiometric face has was priced at whichever end of the semiconductor's range of chemical potentials favours it least", "AlGaN₂ is an ordered crystal, which stands for the alloy with equal parts"], "electron_barrier_eV": 1.72, "hole_barrier_eV": 2.46, "hse06_band_gap_eV": 4.18, "interface_energy_J_per_m2": 2.23, "interface_energy_with_no_reservoir_J_per_m2": 3.17, "values_are": "means over the cells", "cells_without_a_result": 0, "barrier_standard_error_eV": 0.28, "barrier_standard_error_is": "from these cells' scatter", "chemical_potentials_against_the_elements_eV": {"Al": -2.6, "Ga": -0.65, "N": -0.65, "V": -0.66, "B": -0.99}, "cells": [{"contact_face": "(001)", "contact_strains_percent": [5.7, -6.7], "area_angstrom2": 64.1, "formula": "Al36B32Ga40N76V56", "electron_barrier_eV": 1.44, "hole_barrier_eV": 2.74, "interface_energy_J_per_m2": 2.32, "rough_electron_barrier_at_the_opposite_face_eV": 1.6, "k_mesh": [4, 4, 1], "largest_force_eV_per_angstrom": 0.048, "relaxation_settled": true, "thickest_mixed_layer_angstrom": 0.0, "contact_atoms": 88, "contact_atoms_over_3.6_angstrom_from_the_semiconductors": 56, "structure_from_the_learned_potential": {"lattice_angstrom": [[3.145, 5.098, 0.0], [-9.436, 5.098, 0.0], [-2.727, -1.0, 40.057]], "species": ["V", "V", "V", "V", "V", "V", "V", "V", "V", "B", "B", "B", "B", "V", "B", "V", "B", "B", "B", "V", "V", "V", "V", "V", "V", "V", "V", "V", "N", "N", "N", "N", "Ga", "Ga", "Ga", "Ga", "Al", "Al", "Al", "N", "Al", "N", "N", "N", "N", "N", "N", "Ga", "N", "Ga", "Ga", "Ga", "Al", "Al", "Al", "N", "N", "Al", "N", "N", "N", "N", "N", "N", "Ga", "Ga", "Ga", "Ga", "Al", "N", "Al", "N", "Al", "N", "Al", "N", "Ga", "N", "Ga", "N", "Ga", "N", "Ga", "N", "Al", "N", "Al", "N", "Al", "N", "Al", "N", "Ga", "N", "Ga", "N", "Ga", "N", "Ga", "N", "Al", "N", "Al", "N", "Al", "N", "Al", "N", "Ga", "N", "Ga", "N", "Ga", "N", "Ga", "N", "Al", "N", "Al", "N", "Al", "N", "Al", "N", "Ga", "N", "Ga", "N", "Ga", "N", "Ga", "N", "Al", "N", "Al", "N", "Al", "N", "Al", "N", "Ga", "N", "Ga", "N", "Ga", "N", "Ga", "N", "Al", "Al", "Al", "Al", "N", "N", "N", "N", "N", "N", "Ga", "N", "Ga", "N", "Ga", "Ga", "Al", "Al", "Al", "Al", "N", "N", "N", "N", "N", "N", "N", "N", "Ga", "Ga", "Ga", "Ga", "V", "V", "V", "V", "V", "V", "V", "V", "V", "B", "B", "B", "V", "B", "B", "B", "B", "B", "V", "V", "V", "V", "V", "V", "V", "V", "V", "V", "V", "V", "B", "B", "B", "B", "B", "B", "B", "B", "V", "V", "V", "V", "V", "V", "V", "V", "V", "V", "V", "V", "B", "B", "B", "B", "B", "B", "B", "B", "V", "V"], "cartesian_positions_angstrom": [[0.048, 4.349, -17.753], [0.724, 1.665, -17.751], [-2.152, 2.163, -17.738], [-6.528, 8.944, -17.734], [-4.032, 4.199, -17.661], [-1.852, 6.422, -17.682], [-4.672, 6.889, -17.656], [-6.836, 4.667, -17.677], [1.957, 5.558, -16.355], [-8.436, 5.151, -16.264], [-0.252, 5.949, -16.251], [-0.478, 2.737, -16.244], [1.26, 3.298, -16.233], [-6.704, 6.83, -16.175], [-3.472, 5.832, -16.156], [-1.972, 4.267, -16.164], [-5.221, 5.235, -16.126], [-3.712, 2.582, -16.113], [-4.982, 8.511, -16.102], [-2.778, 8.095, -16.023], [0.666, 1.63, -14.808], [-2.076, 1.944, -14.802], [0.153, 4.434, -14.765], [-6.553, 9.238, -14.724], [-4.67, 6.75, -14.609], [-6.952, 4.842, -14.599], [-1.784, 6.236, -14.594], [-3.998, 4.296, -14.581], [-8.92, 5.298, -13.394], [-0.109, 5.714, -13.291], [-3.171, 5.79, -13.268], [-5.88, 5.496, -13.16], [-2.955, 7.94, -13.146], [-6.598, 7.364, -13.124], [-0.495, 2.688, -12.964], [-3.327, 2.606, -12.885], [-6.197, 10.084, -11.511], [0.004, 5.131, -11.41], [-3.148, 5.177, -11.4], [-6.347, 8.194, -11.384], [-6.209, 5.084, -11.32], [-3.138, 8.308, -11.289], [-0.053, 3.248, -11.251], [-3.165, 3.268, -11.157], [1.633, 5.656, -10.573], [-7.852, 5.634, -10.506], [-1.558, 5.7, -10.479], [-4.737, 7.619, -10.446], [-4.683, 5.684, -10.413], [-7.9, 7.594, -10.423], [-1.589, 2.515, -10.342], [-1.601, 7.642, -10.329], [1.592, 5.088, -8.674], [-7.861, 5.09, -8.642], [-1.568, 5.099, -8.631], [1.566, 3.197, -8.644], [-4.728, 8.3, -8.644], [-4.705, 5.107, -8.594], [-1.575, 3.205, -8.578], [-4.732, 3.217, -8.559], [0.018, 5.672, -7.756], [0.001, 0.575, -7.751], [-6.298, 5.678, -7.73], [-3.132, 5.681, -7.715], [-6.296, 7.64, -7.716], [0.007, 2.539, -7.696], [-3.166, 7.642, -7.689], [-3.149, 2.537, -7.681], [-3.142, 5.106, -5.889], [-3.146, 3.213, -5.89], [0.005, 5.106, -5.906], [0.003, 3.213, -5.902], [-6.293, 5.109, -5.896], [-3.152, 8.314, -5.895], [0.0, 0.008, -5.905], [-6.292, 8.309, -5.914], [-4.718, 2.55, -4.994], [-1.573, 5.681, -4.994], [-1.573, 2.55, -4.994], [1.573, 5.681, -4.994], [-4.718, 7.647, -4.994], [-4.718, 5.681, -4.994], [1.573, 2.55, -4.994], [-7.864, 5.681, -4.994], [-1.573, 5.109, -3.178], [-1.573, 3.217, -3.178], [1.573, 5.109, -3.178], [1.573, 3.217, -3.178], [-4.718, 5.109, -3.178], [-4.718, 3.217, -3.178], [-7.864, 5.109, -3.178], [-4.718, 8.314, -3.178], [-3.145, 2.55, -2.27], [0.0, 5.681, -2.27], [0.0, 2.55, -2.27], [0.0, 0.584, -2.27], [-3.145, 7.647, -2.27], [-3.145, 5.681, -2.27], [-6.291, 7.647, -2.27], [-6.291, 5.681, -2.27], [0.0, 5.109, -0.454], [0.0, 3.217, -0.454], [0.0, 0.012, -0.454], [-6.291, 8.314, -0.454], [-3.145, 5.109, -0.454], [-3.145, 3.217, -0.454], [-6.291, 5.109, -0.454], [-3.145, 8.314, -0.454], [-1.573, 2.55, 0.454], [1.573, 5.681, 0.454], [1.573, 2.55, 0.454], [-7.864, 5.681, 0.454], [-4.718, 2.55, 0.454], [-1.573, 5.681, 0.454], [-4.718, 7.647, 0.454], [-4.718, 5.681, 0.454], [1.573, 5.109, 2.27], [1.573, 3.217, 2.27], [-7.864, 5.109, 2.27], [-4.718, 8.314, 2.27], [-1.573, 5.109, 2.27], [-1.573, 3.217, 2.27], [-4.718, 5.109, 2.27], [-4.718, 3.217, 2.27], [0.0, 2.55, 3.178], [0.0, 0.584, 3.178], [-6.291, 7.647, 3.178], [-6.291, 5.681, 3.178], [-3.145, 2.55, 3.178], [0.0, 5.681, 3.178], [-3.145, 7.647, 3.178], [-3.145, 5.681, 3.178], [0.0, 0.012, 4.994], [-6.291, 8.314, 4.994], [-6.291, 5.109, 4.994], [-3.145, 8.314, 4.994], [0.0, 5.109, 4.994], [0.0, 3.217, 4.994], [-3.145, 5.109, 4.994], [-3.145, 3.217, 4.994], [1.573, 2.55, 5.883], [-7.864, 5.685, 5.903], [-4.715, 7.646, 5.889], [-4.718, 5.682, 5.91], [-1.574, 2.551, 5.887], [1.572, 5.686, 5.906], [-4.719, 2.555, 5.898], [-1.573, 5.689, 5.906], [-7.864, 5.102, 7.695], [-1.571, 5.113, 7.701], [1.571, 5.109, 7.702], [-4.714, 5.106, 7.71], [1.576, 3.216, 7.721], [-1.578, 3.219, 7.726], [-4.713, 8.308, 7.731], [-4.724, 3.214, 7.753], [0.002, 0.587, 8.606], [-6.295, 5.671, 8.613], [0.0, 2.54, 8.583], [-3.14, 5.686, 8.619], [-6.288, 7.63, 8.59], [-0.002, 5.683, 8.623], [-3.143, 2.545, 8.62], [-3.153, 7.636, 8.638], [-6.276, 10.211, 10.397], [-6.312, 5.075, 10.4], [-3.108, 5.141, 10.418], [-0.02, 5.109, 10.419], [-6.282, 8.334, 10.429], [-0.003, 3.217, 10.434], [-3.11, 3.26, 10.472], [-3.202, 8.302, 10.528], [-4.73, 5.634, 11.243], [1.575, 5.632, 11.27], [-7.853, 5.694, 11.268], [-1.558, 5.778, 11.294], [-7.856, 7.673, 11.304], [-1.538, 2.506, 11.322], [-4.7, 2.678, 11.39], [-4.815, 7.573, 11.401], [-7.498, 5.898, 13.165], [-4.527, 5.436, 13.168], [1.202, 5.775, 13.183], [-1.672, 6.045, 13.221], [-6.473, 8.737, 13.301], [-3.41, 8.332, 13.322], [-2.807, 3.32, 13.362], [0.098, 2.968, 13.385], [-5.476, 7.12, 14.648], [-4.76, 9.367, 14.669], [-3.275, 6.671, 14.698], [-6.185, 4.89, 14.682], [0.006, 0.734, 14.706], [-0.085, 6.763, 14.738], [-2.982, 4.958, 14.741], [1.427, 4.154, 14.742], [-7.699, 7.516, 14.749], [-1.52, 2.283, 14.77], [-0.79, 4.53, 14.802], [-4.713, 3.266, 14.794], [-6.416, 8.781, 16.263], [-4.566, 5.434, 16.272], [-3.582, 8.314, 16.26], [-7.38, 5.897, 16.262], [-1.724, 6.224, 16.297], [0.158, 2.854, 16.299], [1.12, 5.748, 16.297], [-2.705, 3.34, 16.302], [-0.782, 4.547, 17.802], [-5.493, 7.103, 17.78], [-0.074, 6.808, 17.805], [-4.777, 9.365, 17.782], [1.422, 4.124, 17.793], [-3.308, 6.689, 17.792], [-1.49, 2.282, 17.803], [-6.205, 4.841, 17.791], [-2.983, 4.975, 17.801], [-7.678, 7.51, 17.791], [0.014, 0.72, 17.785], [-4.717, 3.281, 17.798], [-1.727, 6.244, 19.313], [-6.419, 8.78, 19.314], [0.171, 2.853, 19.309], [-4.574, 5.42, 19.319], [1.128, 5.741, 19.31], [-3.602, 8.307, 19.319], [-2.684, 3.356, 19.309], [-7.391, 5.893, 19.32], [-0.776, 4.552, 20.8], [-5.499, 7.097, 20.849], [-0.072, 6.816, 20.804], [-4.781, 9.358, 20.853], [1.427, 4.122, 20.822], [-3.319, 6.69, 20.836], [-1.477, 2.289, 20.803], [-6.215, 4.836, 20.856], [-2.98, 4.979, 20.824], [-7.676, 7.506, 20.839], [0.017, 0.716, 20.83], [-4.72, 3.286, 20.835]]}, "structure_relaxed_in_r2scan": {"lattice_angstrom": [[3.145, 5.098, 0.0], [-9.436, 5.098, 0.0], [-2.942, -0.939, 40.051]], "species": ["V", "V", "V", "V", "V", "V", "V", "V", "V", "B", "B", "B", "B", "V", "B", "V", "B", "B", "B", "V", "V", "V", "V", "V", "V", "V", "V", "V", "N", "N", "N", "N", "Ga", "Ga", "Ga", "Ga", "Al", "Al", "Al", "N", "Al", "N", "N", "N", "N", "N", "N", "Ga", "N", "Ga", "Ga", "Ga", "Al", "Al", "Al", "N", "N", "Al", "N", "N", "N", "N", "N", "N", "Ga", "Ga", "Ga", "Ga", "Al", "N", "Al", "N", "Al", "N", "Al", "N", "Ga", "N", "Ga", "N", "Ga", "N", "Ga", "N", "Al", "N", "Al", "N", "Al", "N", "Al", "N", "Ga", "N", "Ga", "N", "Ga", "N", "Ga", "N", "Al", "N", "Al", "N", "Al", "N", "Al", "N", "Ga", "N", "Ga", "N", "Ga", "N", "Ga", "N", "Al", "N", "Al", "N", "Al", "N", "Al", "N", "Ga", "N", "Ga", "N", "Ga", "N", "Ga", "N", "Al", "N", "Al", "N", "Al", "N", "Al", "N", "Ga", "N", "Ga", "N", "Ga", "N", "Ga", "N", "Al", "Al", "Al", "Al", "N", "N", "N", "N", "N", "N", "Ga", "N", "Ga", "N", "Ga", "Ga", "Al", "Al", "Al", "Al", "N", "N", "N", "N", "N", "N", "N", "N", "Ga", "Ga", "Ga", "Ga", "V", "V", "V", "V", "V", "V", "V", "V", "V", "B", "B", "B", "V", "B", "B", "B", "B", "B", "V", "V", "V", "V", "V", "V", "V", "V", "V", "V", "V", "V", "B", "B", "B", "B", "B", "B", "B", "B", "V", "V", "V", "V", "V", "V", "V", "V", "V", "V", "V", "V", "B", "B", "B", "B", "B", "B", "B", "B", "V", "V"], "cartesian_positions_angstrom": [[0.256, 4.287, -17.762], [0.947, 1.627, -17.768], [-1.928, 2.096, -17.746], [-6.299, 8.914, -17.754], [-3.786, 4.148, -17.709], [-1.608, 6.377, -17.704], [-4.445, 6.841, -17.714], [-6.616, 4.621, -17.713], [2.171, 5.489, -16.394], [-8.193, 5.13, -16.228], [-0.04, 5.888, -16.247], [-0.255, 2.664, -16.235], [1.471, 3.267, -16.235], [-6.465, 6.816, -16.239], [-3.243, 5.798, -16.212], [-1.76, 4.192, -16.195], [-4.975, 5.205, -16.182], [-3.49, 2.506, -16.109], [-4.757, 8.496, -16.115], [-2.541, 8.041, -16.131], [0.942, 1.659, -14.803], [-1.845, 1.743, -14.736], [0.286, 4.326, -14.756], [-6.399, 9.31, -14.7], [-4.481, 6.766, -14.713], [-6.579, 4.785, -14.742], [-1.615, 6.205, -14.612], [-3.715, 4.25, -14.707], [-9.427, 5.663, -13.334], [-0.044, 5.658, -13.294], [-3.133, 5.703, -13.318], [-6.154, 5.569, -13.123], [-2.914, 7.888, -13.152], [-6.441, 7.468, -13.121], [-0.334, 2.6, -12.944], [-3.204, 2.575, -12.932], [-6.294, 10.175, -11.472], [-0.008, 5.124, -11.414], [-3.154, 5.166, -11.437], [-6.318, 8.285, -11.348], [-6.264, 5.09, -11.32], [-3.119, 8.309, -11.288], [-0.036, 3.242, -11.214], [-3.152, 3.267, -11.181], [1.579, 5.682, -10.5], [-7.883, 5.666, -10.488], [-1.572, 5.7, -10.477], [-4.727, 7.642, -10.461], [-4.703, 5.696, -10.442], [-7.87, 7.626, -10.422], [-1.594, 2.541, -10.336], [-1.584, 7.647, -10.358], [1.569, 5.099, -8.659], [-7.879, 5.102, -8.65], [-1.58, 5.111, -8.643], [1.569, 3.207, -8.616], [-4.724, 8.309, -8.635], [-4.712, 5.116, -8.626], [-1.578, 3.22, -8.556], [-4.727, 3.222, -8.566], [0.0, 5.682, -7.735], [-0.009, 0.582, -7.734], [-6.301, 5.683, -7.734], [-3.144, 5.69, -7.718], [-6.291, 7.645, -7.719], [0.005, 2.545, -7.697], [-3.163, 7.652, -7.703], [-3.154, 2.546, -7.683], [-3.146, 5.11, -5.901], [-3.147, 3.216, -5.881], [-0.0, 5.107, -5.908], [0.002, 3.214, -5.891], [-6.294, 5.11, -5.908], [-3.15, 8.314, -5.892], [-0.002, 0.008, -5.909], [-6.291, 8.309, -5.904], [-4.718, 2.55, -4.994], [-1.573, 5.681, -4.994], [-1.573, 2.55, -4.994], [1.573, 5.681, -4.994], [-4.718, 7.647, -4.994], [-4.718, 5.681, -4.994], [1.573, 2.55, -4.994], [-7.864, 5.681, -4.994], [-1.573, 5.109, -3.178], [-1.573, 3.217, -3.178], [1.573, 5.109, -3.178], [1.573, 3.217, -3.178], [-4.718, 5.109, -3.178], [-4.718, 3.217, -3.178], [-7.864, 5.109, -3.178], [-4.718, 8.314, -3.178], [-3.145, 2.55, -2.27], [0.0, 5.681, -2.27], [0.0, 2.55, -2.27], [0.0, 0.584, -2.27], [-3.145, 7.647, -2.27], [-3.145, 5.681, -2.27], [-6.291, 7.647, -2.27], [-6.291, 5.681, -2.27], [0.0, 5.109, -0.454], [0.0, 3.217, -0.454], [0.0, 0.012, -0.454], [-6.291, 8.314, -0.454], [-3.145, 5.109, -0.454], [-3.145, 3.217, -0.454], [-6.291, 5.109, -0.454], [-3.145, 8.314, -0.454], [-1.573, 2.55, 0.454], [1.573, 5.681, 0.454], [1.573, 2.55, 0.454], [-7.864, 5.681, 0.454], [-4.718, 2.55, 0.454], [-1.573, 5.681, 0.454], [-4.718, 7.647, 0.454], [-4.718, 5.681, 0.454], [1.573, 5.109, 2.27], [1.573, 3.217, 2.27], [-7.864, 5.109, 2.27], [-4.718, 8.314, 2.27], [-1.573, 5.109, 2.27], [-1.573, 3.217, 2.27], [-4.718, 5.109, 2.27], [-4.718, 3.217, 2.27], [0.0, 2.55, 3.178], [0.0, 0.584, 3.178], [-6.291, 7.647, 3.178], [-6.291, 5.681, 3.178], [-3.145, 2.55, 3.178], [0.0, 5.681, 3.178], [-3.145, 7.647, 3.178], [-3.145, 5.681, 3.178], [0.0, 0.012, 4.994], [-6.291, 8.314, 4.994], [-6.291, 5.109, 4.994], [-3.145, 8.314, 4.994], [0.0, 5.109, 4.994], [0.0, 3.217, 4.994], [-3.145, 5.109, 4.994], [-3.145, 3.217, 4.994], [1.574, 2.549, 5.89], [-7.863, 5.685, 5.891], [-4.714, 7.646, 5.902], [-4.718, 5.683, 5.9], [-1.576, 2.551, 5.898], [1.572, 5.688, 5.894], [-4.72, 2.556, 5.914], [-1.572, 5.691, 5.894], [-7.863, 5.104, 7.701], [-1.573, 5.119, 7.706], [1.568, 5.113, 7.708], [-4.715, 5.114, 7.719], [1.575, 3.219, 7.702], [-1.583, 3.221, 7.714], [-4.708, 8.307, 7.726], [-4.724, 3.219, 7.748], [0.003, 0.592, 8.59], [-6.298, 5.68, 8.603], [0.001, 2.542, 8.583], [-3.138, 5.697, 8.606], [-6.293, 7.635, 8.598], [-0.004, 5.695, 8.609], [-3.146, 2.554, 8.643], [-3.149, 7.645, 8.669], [-6.274, 10.222, 10.406], [-6.308, 5.092, 10.419], [-3.109, 5.156, 10.43], [-0.03, 5.113, 10.428], [-6.29, 8.342, 10.398], [-0.004, 3.226, 10.387], [-3.107, 3.272, 10.464], [-3.19, 8.317, 10.525], [-4.722, 5.642, 11.236], [1.568, 5.643, 11.248], [-7.855, 5.71, 11.275], [-1.562, 5.789, 11.298], [-7.859, 7.723, 11.332], [-1.522, 2.515, 11.325], [-4.691, 2.729, 11.454], [-4.836, 7.582, 11.414], [-7.56, 5.909, 13.196], [-4.552, 5.446, 13.205], [1.263, 5.748, 13.188], [-1.665, 6.03, 13.233], [-6.444, 8.749, 13.357], [-3.484, 8.384, 13.327], [-2.687, 3.349, 13.391], [0.111, 2.951, 13.448], [-5.472, 7.116, 14.71], [-4.763, 9.376, 14.718], [-3.269, 6.694, 14.665], [-6.199, 4.903, 14.698], [0.015, 0.742, 14.769], [-0.052, 6.777, 14.711], [-2.979, 4.978, 14.738], [1.428, 4.153, 14.777], [-7.67, 7.53, 14.778], [-1.5, 2.279, 14.796], [-0.77, 4.548, 14.824], [-4.697, 3.274, 14.729], [-6.415, 8.789, 16.286], [-4.548, 5.44, 16.264], [-3.564, 8.329, 16.26], [-7.384, 5.896, 16.275], [-1.713, 6.245, 16.266], [0.178, 2.868, 16.315], [1.134, 5.762, 16.298], [-2.7, 3.337, 16.29], [-0.773, 4.56, 17.793], [-5.477, 7.113, 17.781], [-0.064, 6.822, 17.786], [-4.764, 9.373, 17.779], [1.426, 4.134, 17.797], [-3.3, 6.691, 17.771], [-1.482, 2.295, 17.789], [-6.189, 4.85, 17.777], [-2.965, 4.983, 17.778], [-7.662, 7.527, 17.797], [0.022, 0.734, 17.79], [-4.704, 3.287, 17.778], [-1.715, 6.251, 19.293], [-6.408, 8.793, 19.3], [0.177, 2.87, 19.296], [-4.555, 5.427, 19.298], [1.136, 5.766, 19.294], [-3.579, 8.318, 19.296], [-2.676, 3.358, 19.295], [-7.38, 5.897, 19.3], [-0.766, 4.565, 20.79], [-5.483, 7.109, 20.831], [-0.062, 6.827, 20.789], [-4.765, 9.372, 20.823], [1.431, 4.137, 20.8], [-3.306, 6.69, 20.811], [-1.472, 2.295, 20.788], [-6.198, 4.846, 20.826], [-2.967, 4.986, 20.802], [-7.662, 7.53, 20.809], [0.032, 0.734, 20.808], [-4.709, 3.286, 20.81]]}}, {"contact_face": "(110)", "contact_strains_percent": [6.2, -6.6], "area_angstrom2": 48.1, "formula": "Al24B24Ga26N53V44", "electron_barrier_eV": 1.99, "hole_barrier_eV": 2.19, "interface_energy_J_per_m2": 2.15, "rough_electron_barrier_at_the_opposite_face_eV": 1.73, "k_mesh": [4, 4, 1], "largest_force_eV_per_angstrom": 0.052, "relaxation_settled": true, "thickest_mixed_layer_angstrom": 0.2, "contact_atoms": 68, "contact_atoms_over_3.6_angstrom_from_the_semiconductors": 44, "structure_from_the_learned_potential": {"lattice_angstrom": [[3.145, 5.098, 0.0], [-6.291, 5.098, 0.0], [-1.183, 4.464, 37.839]], "species": ["V", "V", "B", "V", "B", "B", "B", "V", "B", "B", "V", "V", "V", "V", "V", "V", "V", "V", "N", "N", "Ga", "N", "Ga", "N", "Al", "Al", "N", "Al", "N", "N", "Ga", "Ga", "N", "N", "Ga", "Al", "N", "Al", "N", "Al", "N", "Ga", "N", "Ga", "N", "Ga", "N", "Al", "N", "Al", "N", "Al", "N", "Ga", "N", "Ga", "N", "Ga", "N", "Al", "N", "Al", "N", "Al", "N", "Ga", "N", "Ga", "N", "Ga", "N", "Al", "N", "Al", "N", "Al", "N", "Ga", "N", "Ga", "N", "Ga", "N", "Al", "N", "Al", "N", "Al", "N", "Ga", "N", "Ga", "N", "Ga", "N", "Al", "Al", "Al", "N", "N", "N", "N", "N", "Ga", "Ga", "Ga", "N", "Al", "Al", "N", "N", "N", "Al", "N", "N", "Ga", "N", "Ga", "Ga", "V", "V", "N", "N", "V", "V", "V", "V", "V", "V", "B", "B", "V", "V", "V", "V", "B", "B", "B", "B", "B", "B", "V", "V", "V", "V", "V", "V", "V", "V", "B", "B", "V", "V", "B", "B", "B", "B", "V", "V", "B", "B", "V", "V", "V", "V", "V", "V", "V", "V", "B", "B"], "cartesian_positions_angstrom": [[-5.436, 5.626, -13.901], [-3.864, 8.18, -13.894], [-1.756, 8.314, -13.868], [0.158, 4.819, -13.877], [-3.347, 5.749, -13.859], [-1.952, 4.646, -13.851], [-0.365, 7.209, -13.848], [-1.401, 2.264, -13.862], [2.08, 5.214, -13.002], [0.534, 2.703, -12.948], [-1.879, 6.469, -12.512], [-3.428, 3.908, -12.452], [-2.632, 9.14, -11.873], [-1.019, 4.02, -11.83], [0.452, 6.351, -11.802], [-4.144, 6.552, -11.77], [-0.203, 1.332, -11.421], [1.381, 3.969, -11.191], [-1.245, 5.564, -10.635], [-4.858, 5.246, -10.62], [-1.461, 7.565, -10.334], [1.612, 5.756, -10.214], [-1.914, 2.672, -10.073], [1.543, 3.251, -8.801], [-4.722, 5.052, -8.709], [-1.519, 5.139, -8.64], [-1.554, 8.243, -8.577], [1.587, 5.086, -8.501], [-1.598, 3.286, -8.386], [-3.156, 5.684, -7.824], [-3.232, 7.648, -7.811], [0.075, 2.543, -7.76], [0.055, 0.572, -7.72], [0.0, 5.697, -7.672], [-0.031, 7.634, -7.568], [-3.147, 5.143, -5.92], [-3.156, 3.256, -5.839], [0.016, -0.002, -5.893], [-3.156, 8.288, -5.958], [-0.004, 5.077, -5.866], [0.013, 3.193, -5.922], [-1.573, 7.647, -4.994], [-1.573, 5.681, -4.994], [1.573, 2.55, -4.994], [-4.718, 5.681, -4.994], [-1.573, 2.55, -4.994], [1.573, 5.681, -4.994], [-1.573, 5.109, -3.178], [-1.573, 3.217, -3.178], [-4.718, 5.109, -3.178], [-1.573, 8.314, -3.178], [1.573, 5.109, -3.178], [1.573, 3.217, -3.178], [-3.145, 2.55, -2.27], [0.0, 5.681, -2.27], [-3.145, 7.647, -2.27], [-3.145, 5.681, -2.27], [0.0, 2.55, -2.27], [0.0, 0.584, -2.27], [0.0, 5.109, -0.454], [0.0, 3.217, -0.454], [-3.145, 5.109, -0.454], [-3.145, 3.217, -0.454], [0.0, 0.012, -0.454], [-3.145, 8.314, -0.454], [-1.573, 2.55, 0.454], [1.573, 5.681, 0.454], [-1.573, 7.647, 0.454], [-1.573, 5.681, 0.454], [1.573, 2.55, 0.454], [-4.718, 5.681, 0.454], [1.573, 5.109, 2.27], [1.573, 3.217, 2.27], [-1.573, 5.109, 2.27], [-1.573, 3.217, 2.27], [-4.718, 5.109, 2.27], [-1.573, 8.314, 2.27], [0.0, 2.55, 3.178], [0.0, 0.584, 3.178], [-3.145, 2.55, 3.178], [0.0, 5.681, 3.178], [-3.145, 7.647, 3.178], [-3.145, 5.681, 3.178], [0.0, 0.012, 4.994], [-3.145, 8.314, 4.994], [0.0, 5.109, 4.994], [0.0, 3.217, 4.994], [-3.145, 5.109, 4.994], [-3.145, 3.217, 4.994], [1.573, 2.548, 5.89], [-4.722, 5.682, 5.909], [-1.574, 2.549, 5.892], [1.577, 5.684, 5.91], [-1.573, 7.652, 5.898], [-1.572, 5.688, 5.897], [-1.572, 5.112, 7.692], [1.587, 5.106, 7.717], [-4.723, 5.112, 7.719], [1.569, 3.213, 7.717], [-1.579, 3.217, 7.723], [-1.574, 8.315, 7.736], [0.002, 5.686, 8.597], [-3.14, 5.693, 8.597], [-0.005, 2.528, 8.592], [-3.154, 7.654, 8.616], [0.0, 7.641, 8.62], [0.006, 0.573, 8.666], [0.005, 5.113, 10.384], [-3.133, 5.117, 10.387], [-0.01, 3.227, 10.412], [-3.197, 8.331, 10.464], [-3.15, 3.247, 10.469], [-3.131, 10.21, 10.524], [-1.562, 5.736, 11.215], [1.524, 5.74, 11.271], [-4.776, 7.601, 11.304], [-4.626, 5.675, 11.323], [-1.557, 2.593, 11.359], [-1.609, 7.725, 11.36], [-1.487, 5.796, 13.097], [1.154, 5.729, 13.188], [0.856, 2.198, 13.2], [2.635, 4.492, 13.269], [-3.086, 3.297, 13.33], [-4.049, 5.846, 13.347], [-0.636, 3.325, 13.797], [-2.297, 8.388, 13.832], [0.116, 0.778, 14.531], [1.695, 3.332, 14.552], [-2.273, 4.6, 14.846], [-0.677, 7.096, 14.869], [-1.91, 2.423, 15.769], [-0.315, 4.965, 15.768], [-2.612, 6.728, 15.775], [-4.168, 4.187, 15.792], [-4.694, 6.595, 15.921], [0.185, 2.604, 15.92], [1.768, 5.135, 15.938], [-3.111, 9.135, 15.95], [-2.242, 4.586, 16.688], [-0.683, 7.115, 16.694], [1.68, 3.31, 17.338], [0.112, 0.766, 17.332], [-3.808, 5.857, 17.866], [-2.234, 8.397, 17.875], [-0.692, 3.316, 17.868], [0.883, 5.859, 17.87], [-1.464, 5.854, 18.422], [-3.036, 3.306, 18.421], [0.895, 2.036, 19.016], [2.47, 4.584, 19.015], [0.548, 4.19, 19.908], [-1.026, 1.64, 19.908], [-2.944, 5.125, 19.893], [-1.371, 7.673, 19.894], [-1.555, 4.044, 19.892], [0.018, 6.592, 19.892], [-3.473, 7.521, 19.908], [-5.044, 4.975, 19.908], [0.897, 2.031, 20.811], [2.47, 4.581, 20.81], [-1.463, 5.86, 21.347], [-3.035, 3.308, 21.345], [-0.674, 3.305, 21.926], [0.899, 5.859, 21.928], [-3.82, 5.861, 21.932], [-2.25, 8.403, 21.932], [1.686, 3.301, 22.515], [0.111, 0.751, 22.513], [-2.246, 4.586, 23.037], [-0.674, 7.143, 23.054]]}, "structure_relaxed_in_r2scan": {"lattice_angstrom": [[3.145, 5.098, 0.0], [-6.291, 5.098, 0.0], [-1.167, 4.486, 37.831]], "species": ["V", "V", "B", "V", "B", "B", "B", "V", "B", "B", "V", "V", "V", "V", "V", "V", "V", "V", "N", "N", "Ga", "N", "Ga", "N", "Al", "Al", "N", "Al", "N", "N", "Ga", "Ga", "N", "N", "Ga", "Al", "N", "Al", "N", "Al", "N", "Ga", "N", "Ga", "N", "Ga", "N", "Al", "N", "Al", "N", "Al", "N", "Ga", "N", "Ga", "N", "Ga", "N", "Al", "N", "Al", "N", "Al", "N", "Ga", "N", "Ga", "N", "Ga", "N", "Al", "N", "Al", "N", "Al", "N", "Ga", "N", "Ga", "N", "Ga", "N", "Al", "N", "Al", "N", "Al", "N", "Ga", "N", "Ga", "N", "Ga", "N", "Al", "Al", "Al", "N", "N", "N", "N", "N", "Ga", "Ga", "Ga", "N", "Al", "Al", "N", "N", "N", "Al", "N", "N", "Ga", "N", "Ga", "Ga", "V", "V", "N", "N", "V", "V", "V", "V", "V", "V", "B", "B", "V", "V", "V", "V", "B", "B", "B", "B", "B", "B", "V", "V", "V", "V", "V", "V", "V", "V", "B", "B", "V", "V", "B", "B", "B", "B", "V", "V", "B", "B", "V", "V", "V", "V", "V", "V", "V", "V", "B", "B"], "cartesian_positions_angstrom": [[-5.452, 5.596, -13.914], [-3.876, 8.148, -13.911], [-1.762, 8.301, -13.866], [0.144, 4.809, -13.902], [-3.355, 5.753, -13.869], [-1.963, 4.625, -13.865], [-0.372, 7.19, -13.85], [-1.401, 2.239, -13.881], [2.065, 5.187, -13.018], [0.532, 2.687, -12.958], [-1.89, 6.447, -12.492], [-3.452, 3.911, -12.464], [-2.648, 9.098, -11.896], [-0.985, 4.012, -11.853], [0.446, 6.335, -11.825], [-4.146, 6.514, -11.806], [-0.206, 1.295, -11.446], [1.356, 3.949, -11.188], [-1.268, 5.547, -10.618], [-4.84, 5.21, -10.627], [-1.401, 7.565, -10.33], [1.618, 5.746, -10.224], [-1.877, 2.661, -10.097], [1.545, 3.266, -8.771], [-4.729, 5.047, -8.71], [-1.524, 5.132, -8.654], [-1.556, 8.242, -8.568], [1.59, 5.094, -8.501], [-1.598, 3.278, -8.387], [-3.159, 5.681, -7.815], [-3.232, 7.645, -7.81], [0.075, 2.551, -7.756], [0.056, 0.582, -7.712], [-0.0, 5.7, -7.67], [-0.027, 7.637, -7.576], [-3.148, 5.139, -5.93], [-3.155, 3.251, -5.83], [0.015, -0.002, -5.9], [-3.154, 8.289, -5.944], [-0.006, 5.082, -5.876], [0.012, 3.196, -5.907], [-1.573, 7.647, -4.994], [-1.573, 5.681, -4.994], [1.573, 2.55, -4.994], [-4.718, 5.681, -4.994], [-1.573, 2.55, -4.994], [1.573, 5.681, -4.994], [-1.573, 5.109, -3.178], [-1.573, 3.217, -3.178], [-4.718, 5.109, -3.178], [-1.573, 8.314, -3.178], [1.573, 5.109, -3.178], [1.573, 3.217, -3.178], [-3.145, 2.55, -2.27], [0.0, 5.681, -2.27], [-3.145, 7.647, -2.27], [-3.145, 5.681, -2.27], [0.0, 2.55, -2.27], [0.0, 0.584, -2.27], [0.0, 5.109, -0.454], [0.0, 3.217, -0.454], [-3.145, 5.109, -0.454], [-3.145, 3.217, -0.454], [0.0, 0.012, -0.454], [-3.145, 8.314, -0.454], [-1.573, 2.55, 0.454], [1.573, 5.681, 0.454], [-1.573, 7.647, 0.454], [-1.573, 5.681, 0.454], [1.573, 2.55, 0.454], [-4.718, 5.681, 0.454], [1.573, 5.109, 2.27], [1.573, 3.217, 2.27], [-1.573, 5.109, 2.27], [-1.573, 3.217, 2.27], [-4.718, 5.109, 2.27], [-1.573, 8.314, 2.27], [0.0, 2.55, 3.178], [0.0, 0.584, 3.178], [-3.145, 2.55, 3.178], [0.0, 5.681, 3.178], [-3.145, 7.647, 3.178], [-3.145, 5.681, 3.178], [0.0, 0.012, 4.994], [-3.145, 8.314, 4.994], [0.0, 5.109, 4.994], [0.0, 3.217, 4.994], [-3.145, 5.109, 4.994], [-3.145, 3.217, 4.994], [1.574, 2.55, 5.902], [-4.721, 5.685, 5.9], [-1.573, 2.547, 5.896], [1.577, 5.684, 5.9], [-1.575, 7.653, 5.905], [-1.572, 5.691, 5.885], [-1.574, 5.112, 7.692], [1.585, 5.106, 7.72], [-4.723, 5.117, 7.723], [1.569, 3.213, 7.72], [-1.575, 3.215, 7.711], [-1.581, 8.318, 7.727], [-0.001, 5.687, 8.584], [-3.137, 5.702, 8.584], [-0.009, 2.532, 8.612], [-3.153, 7.66, 8.64], [-0.002, 7.64, 8.61], [0.004, 0.577, 8.654], [-0.0, 5.111, 10.386], [-3.133, 5.118, 10.388], [-0.014, 3.228, 10.42], [-3.197, 8.33, 10.483], [-3.15, 3.25, 10.413], [-3.13, 10.213, 10.531], [-1.561, 5.732, 11.224], [1.518, 5.747, 11.259], [-4.784, 7.588, 11.32], [-4.626, 5.675, 11.303], [-1.577, 2.611, 11.379], [-1.584, 7.741, 11.373], [-1.523, 5.792, 13.111], [1.188, 5.698, 13.183], [0.827, 2.173, 13.21], [2.627, 4.492, 13.282], [-3.058, 3.344, 13.39], [-4.019, 5.857, 13.417], [-0.655, 3.344, 13.841], [-2.252, 8.392, 13.858], [0.118, 0.786, 14.532], [1.702, 3.316, 14.521], [-2.267, 4.643, 14.886], [-0.669, 7.095, 14.884], [-1.912, 2.439, 15.771], [-0.295, 4.967, 15.789], [-2.598, 6.753, 15.811], [-4.16, 4.2, 15.818], [-4.681, 6.585, 15.913], [0.198, 2.604, 15.919], [1.777, 5.137, 15.944], [-3.105, 9.137, 15.948], [-2.223, 4.598, 16.706], [-0.679, 7.128, 16.707], [1.691, 3.317, 17.343], [0.115, 0.771, 17.334], [-3.801, 5.861, 17.864], [-2.234, 8.41, 17.878], [-0.673, 3.318, 17.867], [0.891, 5.869, 17.871], [-1.45, 5.864, 18.426], [-3.025, 3.315, 18.427], [0.906, 2.04, 19.008], [2.478, 4.593, 19.01], [0.563, 4.204, 19.912], [-1.011, 1.654, 19.903], [-2.933, 5.139, 19.888], [-1.358, 7.687, 19.89], [-1.546, 4.042, 19.886], [0.026, 6.589, 19.89], [-3.47, 7.519, 19.906], [-5.041, 4.972, 19.903], [0.904, 2.037, 20.809], [2.481, 4.589, 20.81], [-1.453, 5.866, 21.34], [-3.028, 3.313, 21.337], [-0.668, 3.314, 21.915], [0.907, 5.868, 21.917], [-3.813, 5.87, 21.926], [-2.241, 8.408, 21.919], [1.691, 3.308, 22.514], [0.126, 0.759, 22.507], [-2.244, 4.589, 23.022], [-0.671, 7.145, 23.037]]}}], "notes_on_the_results": {"notes": ["the search could add or remove atoms at the chemical potentials given, as if from a reservoir, and the interface energy includes what that gained; had the two crystals been their only source, with pure elements left over or the alloy's proportions shifted, the same cells would give 3.17 J/m², or less if those elements reacted in turn"]}, "run_times": ["structure search with the learned potential PET-MAD, 2 runs (171 to 240 atoms): 1,143 to 1,428 s each on 16 vCPUs (AMD EPYC).", "r²SCAN relaxation in our DFT code, 2 runs (171 to 240 atoms): 393 to 473 s each on 16 vCPUs (AMD EPYC, Intel Xeon).", "r²SCAN single point in our DFT code (240 atoms): 2,580 s on 16 vCPUs (AMD EPYC).", "r²SCAN single point in our DFT code (171 atoms): 158 s on 16 vCPUs (AMD EPYC)."]}